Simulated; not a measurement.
{"formula": "Sc2HfFe", "space_group": "Cmcm", "property": "magnetocrystalline anisotropy and orbital moments", "method": {"name": "r²SCAN with spin–orbit coupling, in the projected form, by second variation, summed by tetrahedra", "program": "dft", "known_error": "On 20 ferromagnetic metals in our tests, given their measured structures and orders, it had the measured easy direction for 16 and the anisotropy constant within a factor of two for 10, but another order can reverse its sign. r²SCAN has no unique form for spins that can tilt. On 60 random magnets with small cells, in the DFT code but with smearing, older PAW data and coarser k-meshes, the spin–orbit part in its multicollinear form, which we trust less, differed from the projected form's by a median of 21%, and had the other sign for 6. In the projected form, second variation came within 10% of self-consistent runs for 56 of the 58 of those that had both."}, "notes": ["With so heavy an element, second variation can be a third off a self-consistent result.", "The anisotropy is for 0 K, and includes the dipolar energy. We haven't tested the orbital moments against measurements.", "The remaining notes are on the crystal's structure and ground state.", "r²SCAN puts the magnetic metals Cr, Fe and Co too low in energy beside many of their compounds, so one that has been made can seem unstable, most of all where that element is among its competing phases.", "r²SCAN can give a metal moments that are too large, or that the real one lacks, and can choose the wrong order."], "structure": {"cell": {"a": 3.407, "b": 11.068, "c": 8.517}, "sites": [["Sc", "8f", 0, 0.1377, 0.0628], ["Hf", "4c", 0, 0.4337, 0.25], ["Fe", "4c", 0, 0.7615, 0.25]], "relaxed_in": "r²SCAN", "starting_structure": "a calculated one from the Alexandria database"}, "values": {"anisotropy_constant_MJ_per_m3": 0.79, "anisotropy_energy_meV_per_magnetic_atom": 0.4, "easy_axis": "a", "hard_axis": "c", "direction_is_clear_of_the_k_point_error": true, "orbital_moments_μB": {"spins along a": {"Sc": 0.008, "Hf": -0.013, "Fe": 0.044}, "spins along b": {"Sc": 0.006, "Hf": -0.026, "Fe": 0.038}}}, "ground_state": {"method": "r²SCAN", "program": "dft", "energy_above_hull_meV_per_atom": 128, "magnetic_order": "antiferromagnetic"}, "notes_on_the_results": {"notes": ["In the calculated order, spins are parallel out to 3.41 Å, and opposed in all of the Fe–Fe pairs at 4.59 Å and in none at 5.79 Å. The real crystal's pattern can be another.", "Spin–orbit coupling is added to the collinear state by second variation. In r²SCAN the spin moments within atomic spheres are Sc ±0.06, Hf ±0.24, Fe ±1.87 μB.", "The easiest direction is a. Spins along b cost 0.397 meV per magnetic atom more, and along c, the hardest, 2.424. The barrier between the first two is K = 0.79 MJ/m³, to within about 0.10 from the k-points and how they are summed.", "In meV per magnetic atom, the energy along b less that along a is made of +0.285 from spin–orbit coupling in second variation with smearing, +0.101 from removing the smearing and +0.011 from the dipolar fields between the atoms (without a sample's shape). Half the change in each element's spin–orbit energy is Sc +0.000, Hf +0.396, Fe −0.137. That splits what two elements cause together equally between them, and would add up to the first part if second order were exact.", "Orbital moments are means over a site's atoms, projected on orthogonalised (Löwdin) atomic orbitals, in second variation, and positive where parallel to the atom's spin.", "The dipolar part is summed over the spin density of the run without spin–orbit coupling. It leaves out each atom's field on itself, taking an atom to be all the points that lie nearest to it. With touching spheres as the atoms, it would be +0.010 meV per magnetic atom, in place of +0.011.", "In its projected form, r²SCAN sees the spin density only along the direction that is being tested, so a tilt of the spins away from that direction has no exchange field.", "The finest k-mesh has 8,748 points. The directions' energies are summed on it by tetrahedra, which have no smearing but converge more slowly with the k-mesh. The density, the spin and orbital moments and the elements' shares have a Gaussian smearing of 0.1 eV. The PAW data and the cutoff, of 561 eV, are the defaults of the DFT code."]}, "run_times": {"this_property": ["r²SCAN single point (8 atoms, 324 k-points, spin-polarised): 44 s on 8 vCPUs (Intel Xeon).", "NumPy and SciPy, dipolar sum over the spin density: 4 s on 8 vCPUs (Intel Xeon).", "r²SCAN single point with force-theorem magnetic anisotropy, continued from the converged state, 2 runs (8 atoms, 324 k-points, spin-polarised): 5.6 min (2,592-point k-mesh for the non-self-consistent bands) and 15 min (8,748-point k-mesh for the non-self-consistent bands) on 8 vCPUs (Intel Xeon).", "Together these used 2.9 vCPU-hours."]}}